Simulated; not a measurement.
{"formula": "Cd3ZnF8", "space_group": "Pm-3m", "property": "orbital make-up of the electronic states", "method": {"name": "r²SCAN, with Löwdin's projections of the states", "program": "our DFT code", "known_error": "In our tests on 61 crystals, our DFT code and VASP agreed within 0.05 eV on a centre and 1 point on a share nine times in ten, but another choice of orbitals often changes a share by 10 to 60% of itself, and typically moves a centre by 0.1 eV, or by 0.3 for an early metal's d and 0.7 for a metal's p."}, "notes": ["Our DFT code projects the states on free atoms' orbitals, made orthogonal by Löwdin's method, and our own script averages over energy, so counts and shares are approximate.", "A shell's centre is the mean energy of the middle 80% of its filled states, over all its element's atoms, and its marks are the means around their 10% and 90% points. Its count includes its share of the bonds, so a formally empty shell has one too.", "What a shell has below the lowest energy that is counted, as in the 2s bands of N, O and F, is left out, so its count can be short.", "In our tests against measurement (in arXiv:1505.05245 and arXiv:2007.11150), r²SCAN put the d states of Zn and Cd 1.6 to 3.2 eV too high.", "Energies are from the valence-band top, and states are counted down to −12 eV, or −17 for Cd 4d and Zn 3d. A shell may have gaps between its marks, so its centre is a mean and needn't be a level. Weight in a distant band can pull a mark far out, and the centre too.", "The shares of the highest filled and the lowest empty state are means over any states that are degenerate with them. Those within 0.3 eV can differ, since a flatter band nearby can outweigh that state.", "The remaining notes are on the crystal's structure and ground state.", "The gap of a halide in r²SCAN is typically 25 to 35% too narrow, by our tests."], "caution": "Some of these results are doubtful; see the notes after them.", "values": {"filled_shells": {"Cd 4d": {"electrons_per_atom": 10.0, "centre_eV": -4.63, "lower_mark_eV": -5.4, "upper_mark_eV": -2.2}, "Zn 3d": {"electrons_per_atom": 10.0, "centre_eV": -3.04, "lower_mark_eV": -3.7, "upper_mark_eV": -1.2}, "F 2p": {"electrons_per_atom": 5.8, "centre_eV": -1.81, "lower_mark_eV": -4.4, "upper_mark_eV": -0.3}}, "shares_within_0.3_eV_of_the_valence_band_top_percent": {"F 2p": 87, "Cd 4d": 10, "Zn 3d": 3}, "shares_within_0.3_eV_of_the_conduction_band_bottom_percent": {"F 2p": 3, "the rest": 97}, "shares_of_the_highest_filled_state_percent": {"F 2p": 90, "Cd 4d": 10}, "shares_of_the_lowest_empty_state_percent": {"the rest": 100}}, "structure": {"cell": {"a": 5.292}, "sites": [["Cd", "3c", 0, 0.5, 0.5], ["Zn", "1a", 0, 0, 0], ["F", "8g", 0.2417, 0.2417, 0.2417]], "relaxed_in": "r²SCAN", "starting_structure": "a calculated one from the Alexandria database"}, "ground_state": {"method": "r²SCAN", "program": "our DFT code", "energy_above_hull_meV_per_atom": 51, "magnetic_order": "none"}, "notes_on_the_results": {"notes": ["The rest of the states lies in shells that aren't named, such as most elements' outer s, or in no orbital, as between the atoms. At the conduction-band bottom it is so large that the named shells are a poor description. Most metals' empty p shells aren't projected on, so their neighbours' counts and shares take in part of that weight."]}, "run_times": {"this_property": ["Our DFT code, r²SCAN single point with density of states (12 atoms, 5×5×5 k-mesh, 11×11×11 k-mesh for the density of states): 8 s on 16 vCPUs (Intel Xeon)."]}}